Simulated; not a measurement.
{"formula": "LuV0.25Mn0.75O3", "space_group": "Pnma", "property": "random alloy", "of": {"alloy": "LuV1-xMnxO3", "x": 0.75}, "method": {"name": "r²SCAN+U (U = 1.7 eV on Mn and 1 eV on V) on a special quasirandom cell of 80 atoms, at 0 K and without the entropy of mixing; the gap is HSE06's without spin–orbit coupling, from that cell's highest filled level to its lowest empty one", "program": "The DFT code, and icet 4.0 for the arrangement", "known_error": "In our tests on 44 magnetic insulators of 3d metals, HSE06 missed the measured gap, mostly an edge of absorption, by 0.7 eV on average, and was usually too wide."}, "notes": ["The gap is that of one small arrangement, whose outermost levels may lie on a few atoms, so it can differ in a larger cell.", "In our tests two codes' mixing energies differed by up to 1.3 meV per atom, which here would be 0.03 eV in the interaction parameter.", "HSE06 can hold up the moments of an open d shell, and open a false gap in a compound that is really a metal, or make a real gap far too wide.", "r²SCAN+U can choose the wrong magnetic order for an end member, or give one to a crystal that really has none.", "The cell holds only 4 V atoms, so it is a rough stand-in for a random alloy.", "The distances are means over each shared site's 6 nearest atoms.", "The formation energy is relative to hcp Lu (ferromagnetic in r²SCAN, unlike the real metal; the moments lower that metal by about 25 meV per Lu atom), Mn's fitted energy, V's fitted energy and O₂'s fitted energy."], "structure": {"cell": {"a": 5.716, "b": 7.392, "c": 5.2}, "sites": [["Lu", "4c", 0.0816, 0.25, 0.4795], [{"V": 0.25, "Mn": 0.75}, "4a", 0, 0, 0], ["O", "4c", 0.4531, 0.25, 0.6252], ["O", "8d", 0.1765, 0.5602, 0.6958]], "relaxed_in": "r²SCAN+U", "starting_structure": "one between the relaxed LuVO3 and LuMnO3, both begun in the structure of LuVO3, which is a calculated one from the Materials Project"}, "values": {"band_gap_eV": 1.57, "mixing_energy_meV_per_atom": 3.3, "interaction_parameter_eV_per_shared_site": 0.088, "formation_energy_eV_per_atom": -3.063, "net_spin_moment_μB_per_atom": 0.7, "mean_sizes_of_spin_moments_in_atomic_spheres_μB": {"Mn": 3.37, "V": 1.46}, "density_g_per_cm3": 8.37, "volume_Å3_per_atom": 10.99, "volume_above_vegards_law_percent": -0.1, "mean_nearest_neighbour_distances_Å": {"V–O": 2.01, "Mn–O": 2.02}}, "ground_state": {"method": "r²SCAN+U", "program": "dft", "energy_above_hull_meV_per_atom": 33}, "notes_on_the_results": {"notes": ["Among measured and predicted phases the hull is of LuMnO3 (P6_3cm), Lu2O3 (Ia-3), MnV2O4 (I4_1/a) and LuVO4 (I4_1/amd), and lies 30 meV per atom below the end members in this structure, from which the mixing energy is taken.", "The cell's spins were started in the ferromagnetic order that was found for LuMnO3, but any on V as they lie in LuVO3, with its ions' orbitals filled as in the end members. No other start was tried, so a lower state may exist, and a real alloy's spins may be disordered. The mixing energy is taken from each end member's own lowest state, which for LuVO3 is ferromagnetic.", "The structure is the supercell's average, in LuVO3's symmetry, and the atoms lie up to 0.08 Å from its sites. A learned potential took the relaxation's first steps, and DFT finished it."]}, "run_times": {"this_property": ["r²SCAN+U single point, 14 runs (20 atoms): from 8 s (24 k-points, spin-polarised, light settings) to 52 s (180 k-points, spin-polarised) on 4 vCPUs, summing to 6.1 min.", "r²SCAN+U single point, 17 runs (spin-polarised): from 15 s (20 atoms, 54 k-points, light settings) to 63 s (40 atoms, 96 k-points) on 16 vCPUs (AMD EPYC), summing to 8.3 min.", "r²SCAN+U search for the lowest filling of the orbitals, 4 runs (20 atoms, 18 k-points, spin-polarised, light settings): 22 s to 14 min each on 4 vCPUs, summing to 16 min.", "r²SCAN+U relaxation (20 atoms, 90 k-points, spin-polarised, 9 steps): 2.0 min on 4 vCPUs (AMD EPYC 9R45).", "r²SCAN+U relaxation, 2 runs (spin-polarised, 4 steps): 45 s (20 atoms, 192 k-points) and 65 s (40 atoms, 3×3×3 k-mesh) on 16 vCPUs (AMD EPYC).", "r²SCAN+U single point with band energies, 3 runs (20 atoms, 192 k-points, spin-polarised): from 30 s (bands at 7 k-points) to 2.5 min (bands at 74 k-points) on 4 vCPUs, summing to 4.3 min.", "The learned potential PET-OMat, first guess at the structure, which DFT may not use (20 atoms): 12 s on 4 vCPUs (Intel Xeon).", "r²SCAN+U single point, 8 runs (20 atoms, spin-polarised): from 14 s (24 k-points, light settings) to 33 s (96 k-points, light settings) on 4 vCPUs (AMD EPYC), summing to 3.4 min.", "r²SCAN+U single point, 24 runs (spin-polarised): from 11 s (20 atoms, 96 k-points, light settings) to 7.6 min (80 atoms, 48 k-points) on 16 vCPUs, summing to 18 min.", "r²SCAN+U relaxation, 4 runs (spin-polarised): from 28 s (20 atoms, 96 k-points, 6 steps) to 8.1 min (80 atoms, 3×3×3 k-mesh, 6 steps) on 16 vCPUs (AMD EPYC), summing to 9.7 min.", "r²SCAN+U single point with band energies, 6 runs (spin-polarised): from 17 s (20 atoms, 192 k-points, bands at 11 k-points) to 14 min (80 atoms, 48 k-points, bands at 60 k-points) on 16 vCPUs (AMD EPYC), summing to 40 min.", "The learned potential PET-OMat, relaxations of the shaken end members, with the choice of their supercell (80 atoms): 30 s on 4 vCPUs (Intel Xeon).", "icet and the learned potential PET-OMat, search for a special quasirandom structure, and its relaxation to start DFT from (80 atoms): 35 s on 4 vCPUs (Intel Xeon).", "HSE06 single point with band energies (80 atoms, 8 k-points, bands at 2 k-points, spin-polarised): 7.6 min on 32 vCPUs (Intel Xeon).", "Together these used 27 vCPU-hours.", "Its runs, timed or not, include those on its pure end members."]}}